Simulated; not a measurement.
{"formula": "NaRhGeO4", "space_group": "Imma", "property": "electric field gradients and quadrupole couplings", "method": {"name": "r²SCAN", "program": "dft", "known_error": "In our tests on 74 crystals, 83 quadrupole couplings of various elements lay typically 10% from the measured ones, and within 25% four times in five, though small ones can be far off."}, "notes": ["The gradients are for atoms at rest. Vzz is the tensor's principal value of largest size. A coupling is the size of eQVzz/h, for the isotope's tabulated quadrupole moment Q (Stone, IAEA, INDC(NDS)-0833, 2021). A site's number counts its element's sites in the structure's order.", "The remaining notes are on the crystal's structure and ground state.", "In our tests on compounds of Rh, Ir, Pd, Pt or Au with oxygen or a halogen, the gap in r²SCAN was typically 30 to 50% narrower than HSE06's, which may itself be too wide."], "caution": "Some of these results are doubtful; see the notes after them.", "values": {"sites": {"Na": {"Vzz_1e21_V_per_m2": 0.88, "asymmetry": 0.86, "Vzz_axis": "along a", "isotope": "23Na", "quadrupole_coupling_size_MHz": 2.21, "highest_NQR_line_MHz": 1.23}, "Rh": {"Vzz_1e21_V_per_m2": 1.79, "asymmetry": 0.3}, "Ge": {"Vzz_1e21_V_per_m2": -6.94, "asymmetry": 0.45, "isotope": "73Ge", "quadrupole_coupling_size_MHz": 32.9, "highest_NQR_line_MHz": 5.39}, "O1": {"Vzz_1e21_V_per_m2": -7.36, "asymmetry": 0.06, "isotope": "17O", "quadrupole_coupling_size_MHz": 4.56, "highest_NQR_line_MHz": 1.37}, "O2": {"Vzz_1e21_V_per_m2": -7.95, "asymmetry": 0.13, "isotope": "17O", "quadrupole_coupling_size_MHz": 4.92, "highest_NQR_line_MHz": 1.47}}}, "structure": {"cell": {"a": 5.838, "b": 6.327, "c": 8.532}, "sites": [["Na", "4e", 0, 0.25, 0.6368], ["Rh", "4a", 0, 0, 0], ["Ge", "4c", 0.25, 0.25, 0.25], ["O", "8h", 0, 0.0482, 0.2401], ["O", "8i", 0.222, 0.25, 0.03]], "relaxed_in": "r²SCAN", "starting_structure": "a calculated one from the Alexandria database"}, "ground_state": {"method": "r²SCAN", "program": "dft", "energy_above_hull_meV_per_atom": 0, "magnetic_order": "none"}, "notes_on_the_results": {"notes": ["Where the asymmetry is near 1, Vzz's sign and axis say little."]}, "run_times": {"this_property": ["r²SCAN single point with electric field gradients (14 atoms, 288 k-points): 9 s on 4 vCPUs (AMD EPYC)."]}}